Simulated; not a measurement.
{"formula": "Cs2Ni3S4", "space_group": "P6_3/mmc", "property": "lattice thermal conductivity", "of": {"temperature_K": 300}, "method": {"name": "the phonons' Boltzmann equation with three-phonon, four-phonon and isotope scattering, and wave-like tunnelling between branches, on forces from r²SCAN+rVV10", "program": "The DFT code, phono3py 4.13 and FourPhonon 1.3, with our own scripts for the force constants", "known_error": "In our test of r²SCAN near 300 K on 44 crystals that are bonded in three dimensions, it lay typically 13% above single crystals' measured values and 50% above polycrystals', and one in ten was off by a factor of 2."}, "notes": ["The crystal is taken as perfectly ordered, and any mixing of its elements on one kind of site, as in a solid solution, would usually lower the conductivity, and greatly if their masses differ widely.", "The conductivity is a mean over directions, for the perfect lattice as it is at 0 K, whether or not that survives to this temperature.", "The force constants were fitted to the forces in 52 randomly displaced supercells, with Born charges found by perturbation theory with r²SCAN.", "The strongest bonds set the cubic forces' share, which says little of a loosely held atom.", "The carriers' medians are weighted by the heat that each mode carries, and that of the free path needn't be the product of the other two. These medians follow whichever modes still carry the heat, so more scattering can raise them.", "The carriers' speed along a direction is only its part that way, and the figures that name no direction are of the mean.", "Branches are counted from the lowest at each wavevector.", "The phonons' mesh has 363 wavevectors, and a listed mode's share of the heat is that of all its equivalent wavevectors together. The modes nearest Γ also stand for the longer waves that the mesh misses, so their shares, and those of the lowest frequencies, depend on the mesh.", "Tunnelling between branches is in the conductivity, and is left out of the shares of the heat and of the medians.", "An element's sites are numbered in the order in which the structure lists them.", "Wavevectors q are in the reciprocal axes of the conventional cell.", "The remaining notes are on the crystal's structure and ground state.", "The gap in r²SCAN+rVV10 is typically 20 to 30% too narrow, by our tests."], "caution": "Some of these results are doubtful; see the notes after them.", "values": {"conductivity_W_per_m_K": 3.2, "conductivity_by_axis_W_per_m_K": {"a": 4.4, "b": 4.4, "c": 0.77}, "isotopically_pure_conductivity_W_per_m_K": 3.3, "conductivity_in_100_nm_grains_W_per_m_K": 2.5, "conductivity_by_axis_within_one_100_nm_grain_W_per_m_K": {"a": 3.5, "b": 3.5, "c": 0.58}, "frequency_below_which_heat_is_carried_in_100_nm_grains_cm-1": {"50%": 49, "90%": 170}, "percent_of_heat_by_the_lowest_three_branches_in_100_nm_grains": 34, "lattice_thermal_diffusivity_mm2_per_s": 2.1, "isochoric_heat_capacity_MJ_per_m3_K": 1.55, "heat_carriers": {"median_free_path_nm": 26, "median_speed_km_per_s": 2.1, "median_lifetime_ps": 11, "percent_of_heat_capacity_that_carries_half_the_heat": 3.0}, "heat_carriers_along_the_best_direction": {"median_speed_km_per_s": 1.8, "median_lifetime_ps": 11, "percent_of_heat_capacity_that_carries_half_the_heat": 2.0}, "heat_carriers_along_the_worst_direction": {"median_speed_km_per_s": 1.5, "median_lifetime_ps": 14, "percent_of_heat_capacity_that_carries_half_the_heat": 0.36}, "frequency_below_which_heat_is_carried_cm-1": {"50%": 45, "90%": 165}, "percent_of_heat_by_frequency_cm-1": {"0 to 25": 18, "25 to 50": 41, "50 to 75": 9, "75 to 100": 2, "100 to 125": 6, "125 to 150": 8, "150 to 175": 10, "175 to 200": 1, "200 to 225": 3, "over 225": 3}, "percent_of_heat_by_branch": {"1": 17, "2": 10, "3": 10, "4": 11, "5": 11, "6": 4, "7 to 54": 37}, "modes_that_carry_the_most_heat": [{"branch": 4, "at": "q = (1/11, 0, 0)", "equivalent_wavevectors": 6, "frequency_cm-1": 24, "speed_km_per_s": 3.9, "lifetime_ps": 31, "percent_of_heat": 3.9}, {"branch": 5, "at": "q = (1/11, 0, 1/3)", "equivalent_wavevectors": 12, "frequency_cm-1": 27, "speed_km_per_s": 3.3, "lifetime_ps": 14, "percent_of_heat": 3.0}, {"branch": 5, "at": "q = (1/11, 1/11, 1/3)", "equivalent_wavevectors": 12, "frequency_cm-1": 42, "speed_km_per_s": 3.3, "lifetime_ps": 18, "percent_of_heat": 2.7}, {"branch": 5, "at": "q = (1/11, 1/11, 0)", "equivalent_wavevectors": 6, "frequency_cm-1": 42, "speed_km_per_s": 3.6, "lifetime_ps": 26, "percent_of_heat": 2.2}, {"branch": 1, "at": "q = (1/11, 0, 1/3)", "equivalent_wavevectors": 12, "frequency_cm-1": 14, "speed_km_per_s": 2.1, "lifetime_ps": 20, "percent_of_heat": 2.1}, {"branch": 4, "at": "q = (1/11, 0, 1/3)", "equivalent_wavevectors": 12, "frequency_cm-1": 25, "speed_km_per_s": 3.3, "lifetime_ps": 14, "percent_of_heat": 2.1}, {"branch": 3, "at": "q = (1/11, 0, 1/3)", "equivalent_wavevectors": 12, "frequency_cm-1": 19, "speed_km_per_s": 2.0, "lifetime_ps": 26, "percent_of_heat": 1.9}, {"branch": 1, "at": "q = (3/11, 1/11, 1/3)", "equivalent_wavevectors": 24, "frequency_cm-1": 40, "speed_km_per_s": 2.3, "lifetime_ps": 13, "percent_of_heat": 1.6}], "heat_capacity_weighted_anharmonic_linewidth_percent_of_frequency": 1.2, "cubic_forces_at_classical_thermal_displacements_percent_of_harmonic": 20, "four_phonon_percent_of_heat_carrying_phonons_scattering": 8, "tunnelling_percent_of_conductivity": 3}, "structure": {"cell": {"a": 5.81, "c": 14.951}, "sites": [["Cs", "4f", "1/3", "2/3", 0.0877], ["Ni", "6h", 0.8337, 0.6674, 0.25], ["S", "4e", 0, 0, 0.1548], ["S", "4f", "1/3", "2/3", 0.6548]], "relaxed_in": "r²SCAN+rVV10", "starting_structure": "a calculated one from the Materials Project"}, "ground_state": {"method": "r²SCAN+rVV10", "program": "dft", "energy_above_hull_meV_per_atom": 0, "magnetic_order": "none"}, "notes_on_the_results": {"notes": ["The conductivity would be 11% higher without four-phonon scattering, and 7% lower in the relaxation-time approximation.", "Our own correction for the longest sound waves, which phono3py's mesh samples poorly, gives 6% of the conductivity.", "The grains' walls are taken to scatter every phonon. The conductivity in grains includes 0.08 W/(m K) of tunnelling, which was calculated again with the walls' scattering added to the modes' widths. The values by axis within one grain include tunnelling.", "By the fitted force constants, the lowest optical mode at Γ is 10 cm⁻¹, moving the atoms mostly perpendicular to c, with 42% of its kinetic energy on Cs, 34% on Ni and 24% on S (12% on S1 and 12% on S2); and the lowest mode of the waves that double the cell, at A, is 6 cm⁻¹, moving the atoms mostly perpendicular to c, with 45% of its kinetic energy on Cs, 32% on Ni and 23% on S (12% on S1 and 12% on S2). Under 40 cm⁻¹ the fit can be off by tens of cm⁻¹, and can hide a weak instability. A mode can be low because its atoms are heavy, so these shares needn't show which atom is held most loosely.", "In its harmonic spectrum, by frozen waves, a mode at Γ or on the zone's boundary is too soft, beside the calculation's noise, to be sure of its frequency or that it's real."]}, "run_times": {"this_property": ["Drawing of randomly displaced supercells: 1 s on 4 vCPUs (AMD EPYC).", "r²SCAN+rVV10 single point, 56 runs: from 8 s (54 atoms, 4 k-points) to 38 s (90 atoms, 8 k-points) on 16 vCPUs (AMD EPYC), summing to 18 min.", "r²SCAN DFPT permittivity and Born charges with their ground state (18 atoms, 81 k-points, further k-points of its own for the field's response): 18 s on 16 vCPUs (AMD EPYC).", "phono3py and FourPhonon, phonon Boltzmann transport with three-phonon scattering and randomly sampled four-phonon processes, after a fit of force constants to given forces (18 atoms, 363 three-phonon q-points): 2.8 min on 16 vCPUs (AMD EPYC).", "Together these used 5.5 vCPU-hours."]}}